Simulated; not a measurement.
{"formula": "Al4SnS7", "space_group": "Pmn2_1", "property": "effective masses", "method": {"name": "r²SCAN without spin–orbit coupling or phonons, as the bare bands' conductivity masses, averaged over each edge's carriers at 300 K", "program": "The DFT code and BoltzTraP2 26.3.1", "known_error": "In our tests against HSE06 with spin–orbit coupling, r²SCAN's mean masses were 8% off for the electrons of 12 semiconductors and 13% off for the holes of nine, which were mostly too light."}, "notes": ["A carrier's mass is the harmonic mean over directions.", "The distance to the next band is the least at one k-point, among the states within 0.1 eV of the edge.", "Spin–orbit coupling on its heavy atoms can change the masses markedly.", "Coordinates of k are in the reciprocal axes of the conventional cell.", "The remaining notes are on the crystal's structure and ground state.", "The crystal lies 8 meV per atom above another structure of this formula, one built by analogy with a form of Ga₄SnS₇, in space group Pc.", "The gap in r²SCAN is typically 20 to 30% too narrow, by our tests."], "values": {"electron_mass_mₑ": 1.2, "electron_masses_by_direction_mₑ": {"along c": 0.59, "along b": 1.9, "along a": 4.4}, "electron_density_of_states_mass_mₑ": 2.7, "effective_density_of_conduction_states_at_300_K_per_cm3": 1.1e+20, "conduction_bottom_at": "zone-boundary point k = (0.5, 0.5, 0.5)", "distance_to_the_next_conduction_band_eV": 0.0, "hole_mass_mₑ": 2.7, "hole_masses_by_direction_mₑ": {"along c": 1.6, "along b": 2.5, "along a": 12}, "hole_density_of_states_mass_mₑ": 5.3, "effective_density_of_valence_states_at_300_K_per_cm3": 3.1e+20, "valence_top_at": "near k = (0, 0, 0.41)", "distance_to_the_next_valence_band_eV": 0.0}, "structure": {"cell": {"a": 14.981, "b": 6.389, "c": 5.983}, "sites": [["Al", "4b", 0.1231, 0.1596, 0], ["Al", "4b", 0.2465, 0.68, 0.0077], ["Sn", "2a", 0, 0.4821, 0.5304], ["S", "2a", 0, 0.3426, 0.1028], ["S", "4b", 0.1207, 0.1869, 0.6194], ["S", "4b", 0.1242, 0.8347, 0.1188], ["S", "4b", 0.2464, 0.338, 0.1242]], "relaxed_in": "r²SCAN", "starting_structure": "a calculated one from the Alexandria database"}, "ground_state": {"method": "r²SCAN", "program": "dft", "energy_above_hull_meV_per_atom": 8, "magnetic_order": "none"}, "notes_on_the_results": {"notes": ["Two bands meet at the conduction bottom, to within 5 meV."]}, "run_times": {"this_property": ["r²SCAN single point with band energies, 6 runs (24 atoms, 18 k-points): from 11 s (bands at 27 k-points) to 69 s (bands at 320 k-points) on 16 vCPUs (AMD EPYC), summing to 4.4 min.", "r²SCAN single point with band energies (24 atoms, 18 k-points, bands at 1 k-point): 17 s on 4 vCPUs (AMD EPYC).", "BoltzTraP2, band interpolation and Boltzmann transport (24 atoms, 10 bands, 552 irreducible k-points): 16 s on 4 vCPUs (AMD EPYC).", "Together these used 73 vCPU-minutes."]}}